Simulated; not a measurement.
{"formula": "NaInS2", "space_group": "R-3m", "property": "Seebeck coefficient against doping and temperature", "of": {"carriers": "electrons"}, "method": {"name": "Boltzmann equation at a constant relaxation time, on HSE06's bands with spin–orbit coupling, as our own script fitted them to its levels and r²SCAN's", "program": "The DFT code and BoltzTraP2 26.3.1", "known_error": "In our only tests with gaps over 1 eV in r²SCAN, on three oxides and TiCoSb, whose gaps reach 2.2 eV, it fell short of all 14 measured coefficients, typically by a third."}, "notes": ["BoltzTraP2 interpolated the bands from 514 k-points that symmetry leaves distinct, and misses further points near the edges by about 1 meV.", "Each mass is that of one parabolic band with as many electrons and the same conductivity or Seebeck coefficient.", "The values without an axis are for grains of all orientations side by side.", "While one sign of carrier conducts, the coefficient depends on how the relaxation time changes with energy, and not on its length. The second set of values has scattering in proportion to the density of states, which in doped crystals missed measurements by more, nearly always falling short, and sometimes had the wrong sign.", "The highest power factor is sought among the dopings of 10¹⁷ to 10²¹ per cm³ that give the coefficient the carriers' own sign, and leave the Fermi level within 0.5 eV of the gap.", "Doping only moves the Fermi level in the static crystal's bands, which is crude at 10²¹ per cm³. Phonon drag and polarons are left out, and whether the crystal can be so doped or so heated isn't calculated.", "The remaining notes are on the crystal's structure and ground state.", "The gap in r²SCAN is typically 20 to 30% too narrow, by our tests."], "caution": "The crystal's structure or ground state is in some doubt; see the notes after the results.", "structure": {"cell": {"a": 3.822, "c": 19.915}, "sites": [["Na", "3a", 0, 0, 0], ["In", "3b", 0, 0, 0.5], ["S", "6c", 0, 0, 0.24]], "relaxed_in": "r²SCAN", "starting_structure": "a measured one from the Crystallography Open Database"}, "values": {"net_doping_per_cm3": [1e+18, 1e+19, 1e+20, 1e+21], "seebeck_coefficient_microvolt_per_K": {"300 K": [-478, -284, -113, -31], "600 K": [-571, -374, -188, -62], "900 K": [-628, -431, -239, -90]}, "seebeck_coefficient_with_scattering_by_density_of_states_microvolt_per_K": {"300 K": [-428, -236, -79, -14], "600 K": [-519, -322, -141, -28], "900 K": [-571, -374, -185, -44]}, "seebeck_coefficient_by_axis_microvolt_per_K": {"a": {"300 K": [-479, -284, -114, -32], "600 K": [-572, -375, -189, -63], "900 K": [-630, -432, -241, -93]}, "c": {"300 K": [-477, -282, -111, -29], "600 K": [-568, -371, -184, -55], "900 K": [-622, -425, -233, -78]}}, "conductivity_over_relaxation_time_1e18_per_ohm_m_s": {"300 K": [0.068, 0.68, 6.6, 59], "600 K": [0.066, 0.66, 6.5, 58], "900 K": [0.064, 0.64, 6.3, 57]}, "conductivity_over_relaxation_time_by_axis_1e18_per_ohm_m_s": {"a": {"300 K": [0.078, 0.78, 7.6, 69], "600 K": [0.076, 0.76, 7.4, 68], "900 K": [0.074, 0.73, 7.3, 67]}, "c": {"300 K": [0.049, 0.49, 4.7, 38], "600 K": [0.046, 0.46, 4.5, 37], "900 K": [0.044, 0.44, 4.3, 36]}}, "fermi_level_above_the_conduction_band_bottom_eV": {"300 K": [-0.08, -0.02, 0.08, 0.36], "600 K": [-0.21, -0.09, 0.05, 0.35], "900 K": [-0.37, -0.19, 0.01, 0.34]}, "conductivity_mass_in_electron_masses": {"300 K": [0.41, 0.41, 0.42, 0.48], "600 K": [0.43, 0.43, 0.44, 0.49], "900 K": [0.44, 0.44, 0.45, 0.5]}, "seebeck_mass_in_electron_masses": {"300 K": [0.89, 0.89, 0.9, 1.0], "600 K": [0.92, 0.92, 0.93, 1.0], "900 K": [0.95, 0.95, 0.96, 1.1]}, "highest_power_factor_over_relaxation_time_1e10_W_per_m_K2_s": {"300 K": 8.6, "600 K": 25, "900 K": 48}, "doping_at_that_power_factor_per_cm3": {"300 K": 8e+19, "600 K": 3e+20, "900 K": 5e+20}, "seebeck_coefficient_at_that_power_factor_microvolt_per_K": {"300 K": -130, "600 K": -122, "900 K": -124}, "gap_of_these_bands_eV": 2.8}, "ground_state": {"method": "r²SCAN", "program": "dft", "energy_above_hull_meV_per_atom": 0, "magnetic_order": "none"}, "notes_on_the_results": {"notes": ["The bands are r²SCAN's, corrected by a fit to HSE06's own levels at 58 k-points. Near the edges the fit misses a point that is left out of it by about 2 meV, on average.", "The bands have a gap of 2.80 eV, against a gap of 2.31 eV in r²SCAN with spin–orbit coupling.", "Within 0.3 eV of their bottom, the conduction bands have minima at the zone-boundary point k = (0, 0.5, 1) (3 valleys) and at Γ (one valley, 0.20 eV higher). Here k is in the reciprocal axes of the conventional cell. Valleys with a barrier of under 15 meV between them count as one.", "The remaining notes are on the crystal's structure and ground state.", "Learned potentials relaxed some other structures of this formula and put them higher, and DFT didn't calculate them, so one may still be lower."]}, "run_times": {"this_property": ["r²SCAN+SOC single point with band energies, 3 runs (4 atoms, 108 k-points): from 3 s (bands at 3 k-points) to 13 s (bands at 58 k-points) on 4 vCPUs, summing to 22 s.", "r²SCAN+SOC single point with band energies, 2 runs (4 atoms, 108 k-points): 5 s (bands at 240 k-points) and 7 s (bands at 261 k-points) on 16 vCPUs.", "Gaussian-process model of a hybrid's correction to the bands, 3 runs: 2 s each on 4 vCPUs (Intel Xeon), summing to 6 s.", "HSE06+SOC single point with band energies, 2 runs (4 atoms, 64 k-points, light settings): 17 s (bands at 28 k-points) and 18 s (bands at 20 k-points) on 16 vCPUs (AMD EPYC).", "BoltzTraP2, band interpolation and Boltzmann transport (4 atoms, 6 bands, 514 irreducible k-points): 9 s on 4 vCPUs (Intel Xeon).", "BoltzTraP2, band interpolation and search for valleys (4 atoms, 6 bands, 514 irreducible k-points): 6 s on 4 vCPUs (Intel Xeon).", "Together these used 15 vCPU-minutes."]}}